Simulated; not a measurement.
{"formula": "La12Co6Cu", "space_group": "Im-3", "property": "magnetic ordering temperature, exchange couplings and magnons", "method": {"name": "r²SCAN linear response, with a classical Monte Carlo", "program": "The DFT code and UppASD 6.0.2"}, "notes": ["The spins are turned slightly, with all the electrons free to relax, and the energy is mapped on E = −Σ J e·e over pairs of unit vectors, so a positive J favours parallel spins.", "The model leaves out anisotropy, which can hold a collinear order against a small gain.", "The Curie–Weiss temperature is much rougher than an ordering temperature, and can have the wrong sign where couplings compete.", "A coupling's neighbours are the number of such pairs that an atom of its first site has, on average.", "The remaining notes are on the crystal's structure and ground state.", "r²SCAN puts the magnetic metals Cr, Fe and Co too low in energy beside many of their compounds, so one that has been made can seem unstable, most of all where that element is among its competing phases.", "r²SCAN can give a metal moments that are too large, or that the real one lacks, and can choose the wrong order."], "caution": "Some of these results are doubtful; see the notes after them.", "structure": {"cell": {"a": 10.107}, "sites": [["La", "24g", 0, 0.1919, 0.3083], ["Co", "12e", 0.1127, 0, 0.5], ["Cu", "2a", 0, 0, 0]], "relaxed_in": "r²SCAN", "starting_structure": "a calculated one from the Alexandria database"}, "values": {"curie_temperature_K": null, "mean_field_temperature_K": null, "curie_weiss_temperature_K": 140, "model_keeps_the_order": false, "magnon_bandwidth_meV": null, "mean_spins_by_hirshfeld_partitioning_μB": {"Co": 0.79}, "chief_couplings": [{"pair": "Co–Co", "distance_Å": 2.28, "neighbours": 1, "spins": "parallel", "J_meV": 73.0}, {"pair": "Co–Co", "distance_Å": 4.08, "neighbours": 4, "spins": "67% opposed", "J_meV": -3.1}, {"pair": "Co–Co", "distance_Å": 6.3, "neighbours": 4, "spins": "67% opposed", "J_meV": 2.6}, {"pair": "Co–Co", "distance_Å": 6.49, "neighbours": 8, "spins": "67% opposed", "J_meV": -2.2}, {"pair": "Co–Co", "distance_Å": 8.07, "neighbours": 8, "spins": "67% opposed", "J_meV": -1.0}, {"pair": "Co–Co", "distance_Å": 10.11, "neighbours": 6, "spins": "parallel", "J_meV": {"from": -2.2, "to": -0.4}}]}, "ground_state": {"method": "r²SCAN", "program": "dft", "energy_above_hull_meV_per_atom": 92, "magnetic_order": "ferrimagnetic", "kind_of_order_is_decided_in_this_method": false}, "notes_on_the_results": {"notes": ["In this calculation it is a metal. The moment on La (0.16 μB) counts as induced, and not as a spin. Induced moments are by Hirshfeld's partitioning. The spins of Co are given the atoms' own moments, by Hirshfeld's partitioning, since the DFT code's figure for the moment that turns with each is much smaller, or of the other sign. The magnons depend on that choice, and are rough.", "All of one atom's couplings add up to: Co +76.5 meV. In such a sum each counts as positive where it favours this order. The model fades them out between 12 and 24 Å, and each sum is of the faded ones, though the chief couplings are given whole. Pairs that the crystal's symmetry relates have different couplings in this order, which no Heisenberg model on a rigid lattice would give. The couplings are therefore averaged, and then add up to: Co +73.2 meV. In the model, parallel spins lie 19 meV per spin above this order, with the structure held.", "Cooled in UppASD, the model ends in a spiral or canted state, 6.0 meV per spin below this order. That gain is 14.1% of the cooled state's energy. In that state the Co–Co pairs at 6.49 Å that are opposed in this order have a mean cosine of 0.00, and the Co–Co pairs at 10.11 Å that are parallel in this order have a mean cosine of −1.00. That is for the averaged couplings. With those that were calculated, a small turn lowers this order's energy markedly, so a canted state or another order may lie lower.", "In a classical Monte Carlo (UppASD) the cooled state orders at 38 K, against 329 K in mean field. Since that state isn't the collinear order that was calculated, neither of its temperatures is given as a value. Couplings from small turns may not hold so far from the calculated order, so they suggest only that turning some spins would lower it. Moments this small change their size as they turn, which the model leaves out, so the temperatures may be wrong by a factor of two or more. In a ferrimagnet the Curie–Weiss temperature describes only the susceptibility far above the transition, and says little about the transition itself.", "The response is on a k-mesh of 216 points, with a smearing of 0.1 eV.", "A metal's distant couplings converge slowly. In our test on 142 metals of up to 16 atoms, by the force theorem, a k-mesh 1.5 times as fine, with the couplings faded out by 36 Å, changed the mean-field temperature by a median 1%. It changed those stiffnesses and magnon speeds that we would give as values by a median 3%, and one in ten by over 14%, and it reversed the order's stability against small turns in 9 of the metals.", "The remaining notes are on the crystal's structure and ground state.", "The magnetic order is undecided, since the lowest states are too close to rank with confidence.", "A non-collinear magnetic order, of which none was calculated, is likely to be lower."]}, "run_times": {"this_property": ["r²SCAN single point (19 atoms, 3×3×3 k-mesh, spin-polarised, light settings): 65 s on 4 vCPUs (Intel Xeon).", "r²SCAN single point with exchange couplings (19 atoms, 6×6×6 k-mesh, spin-polarised): 30 min on 16 vCPUs (Intel Xeon).", "UppASD, classical Heisenberg Monte Carlo temperature scan with the model's ground state (6 spins and 2,055 couplings per cell, supercells of some thousands of spins): 16 min on 2 vCPUs (AMD EPYC).", "Together these used 8.5 vCPU-hours."]}}